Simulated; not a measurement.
{"formula": "CuNbO3", "space_group": "P2_1/c", "property": "lattice thermal conductivity", "of": {"temperature_K": 600}, "method": {"name": "the phonons' Boltzmann equation with three-phonon, four-phonon and isotope scattering, and wave-like tunnelling between branches, on forces from r²SCAN", "program": "The DFT code, phono3py 4.13 and FourPhonon 1.3, with our own scripts for the force constants", "known_error": "In our tests near 300 K, some in PBEsol, crystals that were too anharmonic for this method or had imaginary modes came out at 0.3 to 4 times the measured value."}, "notes": ["Wavevectors q are in the reciprocal axes of the conventional cell.", "The remaining notes are on the crystal's structure and ground state.", "A real form can lie above another if it is made at high pressure or temperature. DFT can also misrank two forms, as r²SCAN puts rutile above anatase, and hcp Co above bcc.", "r²SCAN binds monovalent Cu in oxides too weakly against divalent Cu and the metal, by about 0.1 eV for each Cu atom in our test against measurement. So it makes Cu₂O unstable against CuO and Cu, though the real one is stable.", "r²SCAN puts Cu's and Ag's filled d levels too high, so such a compound's gap is typically 0.8 to 1.5 eV too narrow, and can close."], "caution": "Some of these results are doubtful; see the notes after them.", "values": {"conductivity_W_per_m_K": null}, "structure": {"cell": {"a": 5.65, "b": 5.115, "c": 7.685, "beta": 95.35}, "sites": [["Cu", "4e", 0.2403, 0.2303, 0.0025], ["Nb", "4e", 0.2584, 0.732, 0.2815], ["O", "4e", 0.0527, 0.0646, 0.8079], ["O", "4e", 0.247, 0.6215, 0.0056], ["O", "4e", 0.437, 0.0549, 0.1917]], "relaxed_in": "r²SCAN", "starting_structure": "a measured one from the Crystallography Open Database"}, "ground_state": {"method": "r²SCAN", "program": "dft", "energy_above_hull_meV_per_atom": 73, "magnetic_order": "none"}, "notes_on_the_results": {"notes": ["The conductivity isn't settled, since at 600 K the calculated widths of its phonons are on average 8.9% of their frequencies, and we trust this perturbation theory only up to 8%. The fitted force constants give no imaginary phonon.", "The solution itself came to 2.08 W/(m K), as a mean over directions. That and the figures below may be far off, and count as no values. In our tests, crystals that were too anharmonic mostly came out at 0.4 to 0.9 times their measured conductivities, but CuI at 4 times. The force constants were fitted to the forces in 70 randomly displaced supercells, with Born charges found by perturbation theory with r²SCAN.", "By direction, the solution came to 2.34 W/(m K) along a, 2.15 along b and 1.73 along c.", "The heat capacity is 3.52 MJ/(m³ K). In displacements as large as classical thermal motion's, the cubic forces are 26% of the harmonic ones. The strongest bonds set that figure, which says little of a loosely held atom. Over all the modes, most of which carry little heat, the phonons' widths are on average 8.9% of their frequencies. Four-phonon collisions make 18% of the scattering of those that carry the heat.", "Half of the heat is carried by phonons below 113 cm⁻¹, and nine tenths below 315, in a spectrum that reaches 803. Half is carried by free paths of over 1.6 nm, in modes that hold 3.0% of the heat capacity. Half is carried by phonons that are faster than 2.7 km/s, and half by those that live longer than 0.67 ps. These medians follow whichever modes still carry the heat, so more scattering can raise them.", "By frequency, in steps of 100 cm⁻¹ from zero, the shares of the heat are 48, 29, 12, 3, 1 and 3%, with 4% above 600. By branch, counted from the lowest at each wavevector, the first 6 carry 17, 18, 8, 1, 1 and 1%, and the other 54 together 55%.", "These are the 8 modes with the largest shares of the heat on this mesh of 315 wavevectors, each with its number of equivalent wavevectors, its frequency, speed and lifetime, and their joint share: branch 1 at q = (1/7, 0, 0), ×2, 27 cm⁻¹, 3.2 km/s, 18 ps, 3.6%; branch 2 at q = (0, 0, 1/5), ×2, 26 cm⁻¹, 3.1 km/s, 14 ps, 2.8%; branch 2 at q = (1/7, 1/9, 0), ×4, 34 cm⁻¹, 2.8 km/s, 11 ps, 2.6%; branch 3 at q = (1/7, 0, 0), ×2, 52 cm⁻¹, 5.3 km/s, 4.5 ps, 2.4%; branch 3 at q = (0, 1/9, 0), ×2, 47 cm⁻¹, 6.0 km/s, 3.9 ps, 2.1%; branch 2 at q = (0, 1/9, 1/5), ×4, 36 cm⁻¹, 3.0 km/s, 5.9 ps, 1.8%; branch 2 at q = (1/7, 0, 0), ×2, 30 cm⁻¹, 3.4 km/s, 6.8 ps, 1.5%; branch 1 at q = (1/7, 1/9, −1/5), ×4, 38 cm⁻¹, 3.2 km/s, 4.8 ps, 1.4%. The modes nearest Γ also stand for the longer waves that the mesh misses, so their shares, and those of the lowest frequencies, depend on the mesh. The four-phonon rates are sampled at random, so the lifetime and share of a mode that is scattered mostly that way can be far off.", "It would be 15% higher without four-phonon scattering, the same with one isotope of each element, and 1% lower by relaxation times, which treat every collision as resisting the flow. Tunnelling between modes gives 41% of it, or 0.86 W/(m K), which is left out of the shares of the heat above. Our own correction for the longest sound waves, which phono3py's mesh samples poorly, gives 7% of the conductivity. In grains of 100 nm, whose walls scatter every phonon, it is 1.97 W/(m K), or 95% as much. Of the heat in those grains, tunnelling aside, half is carried below 129 cm⁻¹ and nine tenths below 332, and the lowest three branches carry 38%. With the bulk crystal's tunnelling, the conductivity within such a grain is 2.19 W/(m K) along a, 2.07 along b and 1.65 along c. Tunnelling isn't calculated again for the mean values without four-phonon scattering, with one isotope of each element and in grains, but is held at 0.86 W/(m K).", "By the fitted force constants, the lowest optical mode at Γ is 72 cm⁻¹, with 46% of its kinetic energy on Cu, 42% on Nb and 12% on O; and the lowest mode of the waves that double the cell, at q = (0, 0, 1/2), is 48 cm⁻¹, moving the atoms mostly along b, with 46% of its kinetic energy on Nb, 35% on Cu and 19% on O.", "At 600 K its phonons are strongly damped. Heat then also shifts their frequencies, which is left out, and can change the value by a third or more.", "A separate calculation of its harmonic spectrum, by frozen waves, found no imaginary mode at its own wavevectors.", "The remaining notes are on the crystal's structure and ground state.", "The crystal's relaxation began in space group Pc with 20 atoms in the primitive cell, and ended within 0.03 Å of the higher symmetry of space group P2_1/c.", "Another structure of this formula, a measured one (COD 1530352) in space group C2/m, lies 41 meV per atom below the crystal."]}, "run_times": {"this_property": ["Drawing of randomly displaced supercells: 2 s on 4 vCPUs (Intel Xeon).", "r²SCAN single point, 74 runs: from 14 s (60 atoms, 12 k-points) to 73 s (100 atoms, 12 k-points) on 16 vCPUs (AMD EPYC), summing to 40 min.", "r²SCAN DFPT permittivity and Born charges with their ground state (20 atoms, 96 k-points, further k-points of its own for the field's response): 64 s on 16 vCPUs (AMD EPYC).", "phono3py and FourPhonon, phonon Boltzmann transport with three-phonon scattering and randomly sampled four-phonon processes, after a fit of force constants to given forces (20 atoms, 315 three-phonon q-points): 6.1 min on 16 vCPUs (AMD EPYC).", "Together these used 13 vCPU-hours."]}}